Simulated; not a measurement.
{"formula": "Si", "space_group": "Fd-3m", "property": "point defect", "of": {"defect": "Sn on Si's site"}, "method": {"name": "DD-RSH-CAM supercell at one k-point, with the atoms relaxed from where r²SCAN left them after a search in PBEsol, and corrected for its size, with r²SCAN's changes of energy in a larger supercell of 128 atoms", "program": "VASP 6.6.1, with our DFT code for the band gap and the permittivities, and pydefect 0.10.1 for the correction", "known_error": "This sort of defect wasn't checked systematically, but donors' levels deeper than 0.1 eV were 0.4 eV from measured ones on average, and anion vacancies' 0.2 eV; those tests had no larger supercell and no relaxation in the hybrid. This method failed a later check on impurities in Si. It missed 2 of 9 measured levels, and we allowed at most a fifth. With each missed one put at a band edge, it was off by 11% of the gap on average, and a guess of mid-gap by 25%. That leaves out 24 more, which it hadn't settled or hadn't been run for."}, "notes": ["VASP then relaxed the perfect cell and one of the defect's structures in DD-RSH-CAM, on the same lattice. The perfect cell's atoms hardly moved. The valence-band top is the perfect cell's highest level, moved by r²SCAN's step from its k-point to the true top, and the gap of 1.1 eV is DD-RSH-CAM's by our DFT code. DD-RSH-CAM's share of exact exchange falls from 100% at short range to 8% at long range, which is the inverse of the crystal's electronic permittivity, and is half way between at 0.4 Å.", "Only the nearest neighbours are listed, so longer bonds may be left out."], "values": {"host_band_gap_eV": 1.08, "stable_charges": [0], "transition_levels": []}, "structure": {"origin_choice": 2, "cell": {"a": 5.444}, "sites": [["Si", "8a", 0.125, 0.125, 0.125]], "relaxed_in": "r²SCAN", "starting_structure": "a measured one from the Crystallography Open Database"}, "ground_state": {"method": "r²SCAN", "program": "our DFT code", "energy_above_hull_meV_per_atom": 0, "magnetic_order": "none"}, "notes_on_the_results": {"notes": ["Charges from +2 to −2 were calculated, in a supercell of 54 atoms whose images lie 11.5 Å apart. There, at one mean-value k-point, away from Γ, VASP relaxed 13 defect structures with PBEsol, and then, with r²SCAN, the best at each charge that the defect held. A relaxation stops, often at its first step in the second functional, once it is predicted to gain under 4 meV more in the first or 8 meV in the second, and that gain is counted. One that runs out of steps may have up to 50 meV left. The size correction (after Kumagai and Oba) uses a static permittivity of 11.7.", "With r²SCAN, VASP also relaxed the states that are stable or nearly so in a larger supercell, of 128 atoms whose images lie 15.4 Å apart, and corrected them likewise. That changed their energies by −0.06 eV at 0. DD-RSH-CAM wasn't run in that cell, and its energies at those charges are given the same changes.", "The defect is neutral at every Fermi level, with no level found in the gap. No positive state was found to be stable in the gap. No negative state was found to be stable in the gap.", "Counting from the valence-band top, the study from r²SCAN's energies, in HSE06's gap of 1.1 eV, has no level in the gap.", "At a charge of 0, it has 4 Si at 2.52 Å, where Si had 4 Si at 2.36 Å.", "The defect's own relaxation in DD-RSH-CAM gained 0.00 eV at 0.", "The remaining notes are on the crystal's structure and ground state.", "At its size, the gap in r²SCAN is typically 20 to 40% too narrow, by our tests, and can be under half the real one."]}, "run_times": {"this_property": ["Our DFT code, r²SCAN DFPT permittivity and Born charges with their ground state (2 atoms, 7×7×7 k-mesh, 12×12×12 k-mesh for the density and further k-points of its own for the field's response): 10 s on 4 vCPUs (Intel Xeon).", "Our DFT code, RPA@r²SCAN dielectric matrix at one q-point with its ground state (2 atoms, 2×2×2 k-mesh, 362 empty bands, 150 eV screening cutoff): 2 s on 4 vCPUs (Intel Xeon).", "Our DFT code, DD-RSH-CAM single point (2 atoms, 7×7×7 k-mesh): 3 s on 16 vCPUs (Intel Xeon).", "Our DFT code, DD-RSH-CAM's screened stand-in single point with band energies (2 atoms, 7×7×7 k-mesh, bands at 3 k-points): 5 s on 16 vCPUs (Intel Xeon).", "Our DFT code, r²SCAN single point (2 atoms, 6×6×6 k-mesh): 5 s on 4 vCPUs (Intel Xeon).", "Our DFT code, HSE06 single point with band energies (2 atoms, 7×7×7 k-mesh, bands at 3 k-points): 4 s on 16 vCPUs (Intel Xeon).", "Our DFT code, r²SCAN single point with band energies (2 atoms, 432 k-points, bands at 4 k-points): 5 s on 4 vCPUs (Intel Xeon).", "Our DFT code, r²SCAN DFPT Γ-point phonons, permittivity and Born charges with their ground state (2 atoms, 7×7×7 k-mesh, 12×12×12 k-mesh for the density and further k-points of its own for the field's response): 14 s on 4 vCPUs (Intel Xeon).", "pydefect, finite-size charge corrections, 12 runs: 2 to 3 s each on 4 vCPUs (Intel Xeon), summing to 28 s.", "Its runs, timed or not, include those on the perfect crystal, and the semilocal search for the defect's structures."]}}